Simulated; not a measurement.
{"formula": "Hf5ZrN5", "space_group": "C2/m", "property": "electric field gradients and quadrupole couplings", "method": {"name": "r²SCAN", "program": "dft", "known_error": "In our tests on 74 crystals, 83 quadrupole couplings of various elements lay typically 10% from the measured ones, and within 25% four times in five, though small ones can be far off."}, "notes": ["The gradients are for atoms at rest. Vzz is the tensor's principal value of largest size. A coupling is the size of eQVzz/h, for the isotope's tabulated quadrupole moment Q (Stone, IAEA, INDC(NDS)-0833, 2021). A site's number counts its element's sites in the structure's order.", "Spin–orbit coupling is left out, which can move the gradients at and beside Hf. In our tests it moved some heavy elements' by next to nothing, and Bi's in Bi₂Se₃ by over half."], "caution": "Some of these results are doubtful; see the notes after them.", "structure": {"cell": {"a": 10.1, "b": 4.577, "c": 6.377, "beta": 108.61}, "sites": [["Hf", "2a", 0, 0, 0], ["Hf", "4i", 0.3309, 0, 0.168], ["Hf", "4i", 0.3316, 0, 0.6646], ["Zr", "2c", 0, 0, 0.5], ["N", "2d", 0, 0.5, 0.5], ["N", "4i", 0.1686, 0, 0.8357], ["N", "4i", 0.1712, 0, 0.3354]], "relaxed_in": "r²SCAN", "starting_structure": "a calculated one from the Alexandria database"}, "values": {"sites": {"Hf1": {"Vzz_1e21_V_per_m2": 9.48, "asymmetry": 0.76, "isotope": "177Hf", "quadrupole_coupling_size_MHz": 772, "highest_NQR_line_MHz": 155}, "Hf2": {"Vzz_1e21_V_per_m2": -5.56, "asymmetry": 0.95, "isotope": "177Hf", "quadrupole_coupling_size_MHz": 453, "highest_NQR_line_MHz": 87.7}, "Hf3": {"Vzz_1e21_V_per_m2": -3.75, "asymmetry": 0.89, "isotope": "177Hf", "quadrupole_coupling_size_MHz": 305, "highest_NQR_line_MHz": 59.9}, "Zr": {"Vzz_1e21_V_per_m2": -2.0, "asymmetry": 0.1, "isotope": "91Zr", "quadrupole_coupling_size_MHz": 8.51, "highest_NQR_line_MHz": 2.55}, "N1": {"Vzz_1e21_V_per_m2": -0.31, "asymmetry": 0.85, "Vzz_axis": "at 36° to its shortest bond (to Hf)", "isotope": "14N", "quadrupole_coupling_size_MHz": 0.153, "highest_NQR_line_MHz": 0.147}, "N2": {"Vzz_1e21_V_per_m2": 0.79, "asymmetry": 0.38, "Vzz_axis": "along b (towards a neighbouring Hf)", "isotope": "14N", "quadrupole_coupling_size_MHz": 0.39, "highest_NQR_line_MHz": 0.33}, "N3": {"Vzz_1e21_V_per_m2": -0.39, "asymmetry": 0.44, "Vzz_axis": "at 17° to its shortest bond (to Hf)", "isotope": "14N", "quadrupole_coupling_size_MHz": 0.193, "highest_NQR_line_MHz": 0.166}}}, "ground_state": {"method": "r²SCAN", "program": "dft", "energy_above_hull_meV_per_atom": 49, "magnetic_order": "none"}, "notes_on_the_results": {"notes": ["At N1, a coarser mesh of k-points changes the gradient by 9%.", "At N3, a coarser mesh of k-points changes the gradient by 5%.", "By Löwdin's projections, N1's p orbital along the axis of Vzz holds 1.43 electrons, and the two across it 1.41 each on average; N2's p orbital along the axis of Vzz holds 1.40 electrons, and the two across it 1.42 each on average; N3's p orbital along the axis of Vzz holds 1.41 electrons, and the two across it 1.40 each on average. These counts move charge from anions to cations, so they compare only between sites with like neighbours, and to about 0.03 electron. In our tests an imbalance of under 0.2 electron followed the gradient poorly.", "At Hf1, Hf2, Hf3 and Zr, a coarser mesh of k-points may change the gradient by up to a quarter, or by 0.04 × 10²¹ V/m² where it is small.", "Where the asymmetry is near 1, Vzz's sign and axis say little."]}, "run_times": {"this_property": ["r²SCAN single point with electric field gradients, 2 runs (11 atoms): 16 s (675 k-points) and 28 s (1,470 k-points) on 16 vCPUs (AMD EPYC).", "r²SCAN single point (11 atoms, 675 k-points): 23 s on 16 vCPUs (AMD EPYC).", "Together these used 18 vCPU-minutes."]}}